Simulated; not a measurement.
{"formula": "CaLa2N", "space_group": "P-3m1", "property": "magnetic moments under pressure", "method": {"name": "r²SCAN+rVV10, from cells of slightly less and more volume with the shape and atoms relaxed, at 0 K", "program": "dft", "known_error": "In our tests of r²SCAN on three strongly magnetic metals, the net moment's fall with pressure was within 12% of the measured one in two of them, but three times too small in YFe₂, and in 29 crystals whose d ln m/d ln V was 1 or more, another meta-GGA found no magnetic order in half, and typically differed by a factor of two in the rest."}, "notes": ["The remaining notes are on the crystal's structure and ground state.", "r²SCAN+rVV10 can give a metal moments that are too large, or that the real one lacks, and can choose the wrong order."], "structure": {"cell": {"a": 3.752, "c": 9.796}, "sites": [["Ca", "1a", 0, 0, 0], ["La", "2d", "1/3", "2/3", 0.3578], ["N", "1b", 0, 0, 0.5]], "relaxed_in": "r²SCAN+rVV10", "starting_structure": "a calculated one from the Alexandria database"}, "values": {"log_moment_slope_with_log_volume": 0.42, "hydrostatic_bulk_modulus_GPa": 38.5}, "ground_state": {"method": "r²SCAN+rVV10", "program": "dft", "energy_above_hull_meV_per_atom": 39, "magnetic_order": "ferromagnetic", "kind_of_order_is_decided_in_this_method": false}, "notes_on_the_results": {"notes": ["With 2% less and more volume (steps of 0.02 in ln V), and the shape and atoms relaxed, in the same magnetic order, the pressure changes by +0.79 and −0.75 GPa, which is a bulk modulus of 38.5 GPa. Each 1% of volume changes a by 0.30% and c by 0.40%.", "The integral of the spin density's size, which is 0.32 μB per atom, changes by −0.87% when squeezed and by +0.80% when stretched, so d ln m/d ln V is 0.42. The net moment changes by −0.005 and +0.005 μB per formula unit."]}, "run_times": {"this_property": ["r²SCAN+rVV10 relaxation in a fixed cell, 5 runs (4 atoms, 1,944 k-points, spin-polarised): from 23 s (1 step) to 36 s (3 steps) on 16 vCPUs (AMD EPYC), summing to 2.5 min."]}}